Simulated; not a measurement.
{"title": "H* + H* → H₂(g), at neighbouring atoms of two dimers in one row (Si–H and Sn–H) on Si(001)-2×1", "sort": "recombinative desorption", "process": "epitaxy on Si from the vapour, or its doping, pretreatment or contamination", "equation": "H* + H* → H₂(g)", "surface": "Si(001)-2×1: rows of dimers, eight to a cell. It is clean but for the reacting site. The site is neighbouring atoms of two dimers in one row (Si and Sn), which each bear H. In the equation, * marks a group on the surface.", "series": [{"series": "recombinative desorption, as the site's atoms change (reaction: H* + H* → H₂(g); crystal: Si; face: (001)-2×1; cover of the other sites: none; site: neighbouring atoms of two dimers in one row)", "what_changes": "the site's atoms", "here": "at neighbouring atoms of two dimers in one row (Si–H and Sn–H)"}, {"series": "recombinative desorption, as the site changes (reaction: H* + H* → H₂(g); crystal: Si; face: (001)-2×1; cover of the other sites: none; site's atoms: Si and Sn)", "what_changes": "the site", "here": "at neighbouring atoms of two dimers in one row (Si–H and Sn–H)"}, {"series": "recombinative desorption, as the reaction changes (crystal: Si; face: (001)-2×1; cover of the other sites: none; site: neighbouring atoms of two dimers in one row; site's atoms: Si and Sn)", "what_changes": "the reaction", "here": "H* + H* → H₂(g), at neighbouring atoms of two dimers in one row (Si–H and Sn–H)"}, {"series": "recombinative desorption, as the cover of the other sites changes (reaction: H* + H* → H₂(g); crystal: Si; face: (001)-2×1; at neighbouring atoms of two dimers in one row (Si–H and Sn–H))", "what_changes": "the cover of the other sites", "here": "none"}], "method": {"slab": "The slab has 7 atomic layers, and was built at the bulk's r²SCAN+rVV10 lattice constants. Its lowest two layers are held, as is the underside's ending of H. The top's reconstruction and cover were chosen, and weren't tested against others. For this record DFT relaxed all but the 64 held atoms of the slab's 146 (SnSi₁₁₁H₃₄), in a periodic cell of 15.37 by 15.37 Å at 90° (2.36 nm²) that is 25 Å high.", "dft": "Plane-wave PAW DFT in our DFT code, with a cutoff of 510 eV (around which the plane waves fade out), the single k-point (0.25, 0.25), Gaussian smearing of 0.02 eV and a dipole correction. Each gas is one molecule in a box, at the same cutoff. Structures were converged on r²SCAN+rVV10's own forces, to 0.03 eV/Å unless a doubt says otherwise, by our optimiser, in which a learned potential only chooses the next point. Each energy is then a single point with a search for lower electronic states, magnetic ones included. The values in HSE06-D3(BJ), rev-vdW-DF2 and RPBE are such single points on r²SCAN+rVV10's structures, and not those methods' own minima or saddles. RPBE has no dispersion term, so can put a state that dispersion binds, as it does a large adsorbed molecule, far too high.", "search": "Paths were searched with the potential PET-MAD (PET-MAD-S 1.6, learned from r²SCAN without spin), with D3(BJ) added. From 1 choice of reacting atoms it relaxed 109 poses with the bonds half made, tried to climb from 2 of them to saddles, and drove the bonds from 10 other starts, and found 12 paths, repeats included. 2 of the lowest paths were then tried in DFT. The record gives one that runs downhill from the gas if there is one, and otherwise the lowest, preferring those without side reactions. Each saddle has a negative curvature in DFT, and was followed down on both sides. A lower path, or another reaction altogether, may exist.", "zero_point_terms": "They are harmonic, from the vibrations of 9 atoms at and around the reacting bonds, with all the others held. Each is for r²SCAN+rVV10's own states, and needn't suit a method whose value is between others."}, "known_errors": ["This sort of step missed our check against measurements. Against 6 measured barriers to the desorption of H₂ from Si, Ge and diamond, and of HCl and HBr from Ge, with zero-point terms added and the lowest of our mechanisms for each, r²SCAN+rVV10 was off by 0.33 eV on average (15% of their mean size), and too high in 4. On the same structures the error was 0.34 eV (15%) in HSE06-D3(BJ), 0.43 eV (19%) in rev-vdW-DF2, 0.49 eV (21%) in RPBE. Of 8 differences over 0.3 eV between those cases, r²SCAN+rVV10 had the right sign in 8, and was off by 0.63 eV (39%) on average. Most of the references rest on desorption peaks with an assumed prefactor, and are uncertain by about 15%. The largest misses, on diamond, are each for one mechanism. ", "In 94 random steps of this kind, a second search with two to four times the tries found a path more than 0.1 eV lower, or one with no barrier, in 6, where barriers averaged 1.0 eV. Six slower ones hadn't ended, and neither search can find a mechanism that wasn't among its routes.", "On our structures, mostly of non-metals, VASP's single points repeated 133 of r²SCAN+rVV10's barriers to 0.008 eV on average (1% of their mean size), and 159 reaction energies to 0.012 eV (1%). A finer k-mesh moved such values by under 0.01 eV on average (under 1%), and by 0.17 eV at most.", "Energies are electronic ones, extrapolated to no smearing, with no zero-point, thermal or entropy terms and no spin–orbit coupling. They hold for this slab and coverage, and the slab's size wasn't varied for this case."], "doubts": ["Some of these results are doubtful; see the notes after them."], "reacting_bonds": {"site_and_mechanism": "the two groups join and leave", "bonds_to_form": ["H145–H146"], "bonds_to_break": ["Si11–H145", "Sn15–H146"]}, "outcome": "One saddle was found on the path.", "values": [{"quantity": "barrier", "definition": "The energy of the saddle less that of the surface before the step. The path itself starts 0.08 eV above the latter, and no barrier between those two was calculated.", "eV": {"r²SCAN+rVV10": 1.54, "HSE06-D3(BJ)": 1.58, "rev-vdW-DF2": 1.15, "RPBE": 1.19}, "agreement": "The slab's 3 methods with dispersion span 0.43 eV, or 28% of r²SCAN+rVV10's value.", "zero_point_term_to_add_eV": {"r²SCAN+rVV10": -0.1}}, {"quantity": "reverse barrier", "definition": "The energy of the saddle less that of the path's end.", "eV": {"r²SCAN+rVV10": 0.27, "HSE06-D3(BJ)": 0.41, "rev-vdW-DF2": 0.33, "RPBE": 0.43}, "agreement": "The slab's 3 methods with dispersion span 0.14 eV, or 52% of r²SCAN+rVV10's value.", "zero_point_term_to_add_eV": {"r²SCAN+rVV10": -0.03}}, {"quantity": "reaction energy", "definition": "The energy of the products apart less that of the surface before the step. It's negative where the step releases energy. The surface after is the lowest of 3 relaxed forms.", "eV": {"r²SCAN+rVV10": 1.09, "HSE06-D3(BJ)": 1.02, "rev-vdW-DF2": 0.59, "RPBE": 0.45}, "agreement": "The slab's 3 methods with dispersion agree on the sign, and span 0.50 eV, or 46% of r²SCAN+rVV10's value. RPBE, without dispersion, has the same sign as r²SCAN+rVV10.", "zero_point_term_to_add_eV": {"r²SCAN+rVV10": -0.13}}, {"quantity": "reaction energy before anything leaves", "definition": "The energy of the path's end less that of the surface before the step.", "eV": {"r²SCAN+rVV10": 1.26, "HSE06-D3(BJ)": 1.18, "rev-vdW-DF2": 0.82, "RPBE": 0.76}, "agreement": "The slab's 3 methods with dispersion agree on the sign, and span 0.44 eV, or 35% of r²SCAN+rVV10's value. RPBE, without dispersion, has the same sign as r²SCAN+rVV10.", "zero_point_term_to_add_eV": {"r²SCAN+rVV10": -0.07}}, {"quantity": "desorption energy of what leaves", "definition": "The energy of the products apart less that of the path's end. It includes the surface's relaxation afterwards, and no barrier to it was searched for.", "eV": {"r²SCAN+rVV10": -0.17, "HSE06-D3(BJ)": -0.16, "rev-vdW-DF2": -0.23, "RPBE": -0.3}, "agreement": "The slab's 3 methods with dispersion agree on the sign, and span 0.07 eV, or 41% of r²SCAN+rVV10's value. RPBE, without dispersion, has the same sign as r²SCAN+rVV10.", "zero_point_term_to_add_eV": {"r²SCAN+rVV10": -0.06}}], "rate_constants": {"about": "log₁₀ of rates in s⁻¹ over one saddle at one site, by harmonic transition-state theory. Each takes its method's energies, and r²SCAN+rVV10's quantum vibrations of the atoms that the zero-point terms cover, with those under 50 cm⁻¹ raised to that. The spread is that of the methods with dispersion. It isn't the whole error, since tunnelling, other paths, anharmonic motion and the other atoms' entropy are left out. None is given where a barrier is too low for the theory, or from a molecule that the method binds by under 3kT. They haven't been checked against measurements, and aren't rates of growth or etching.", "tables": [{"of": "From the surface before the step over the saddle.", "rates": [{"celsius": 400, "log10_per_second": {"r²SCAN+rVV10": 2.2, "HSE06-D3(BJ)": 1.9, "rev-vdW-DF2": 5.1, "RPBE": 4.8}, "spread_in_decades": 3.2}, {"celsius": 600, "log10_per_second": {"r²SCAN+rVV10": 4.8, "HSE06-D3(BJ)": 4.5, "rev-vdW-DF2": 7.0, "RPBE": 6.8}, "spread_in_decades": 2.5}, {"celsius": 800, "log10_per_second": {"r²SCAN+rVV10": 6.4, "HSE06-D3(BJ)": 6.1, "rev-vdW-DF2": 8.2, "RPBE": 8.0}, "spread_in_decades": 2.1}, {"celsius": 1000, "log10_per_second": {"r²SCAN+rVV10": 7.4, "HSE06-D3(BJ)": 7.3, "rev-vdW-DF2": 9.0, "RPBE": 8.8}, "spread_in_decades": 1.7}]}]}, "notes": ["HSE06-D3(BJ)'s values are less sure, since the program warned of the surface before the step, the saddle, the path's end and the surface after the step (dispersion reference change)."], "states": {"about": "All of these are r²SCAN+rVV10's, unless a key names another method. An atom's number is its place in the cell, and a bonded neighbour is any atom within about 1.3 times the sum of the covalent radii, which at a saddle can be a mere contact. Energies count from the surface before the step, with any arriving gas far away. An imaginary wavenumber is from DFT's curvature along a direction that the optimiser's model gave, so its size is a lower limit. Stiff vibrations are the harmonic ones above 1300 cm⁻¹, of the atoms around the reacting bonds alone. Bader's charges are left out where their basins were doubtful, and on a slab with covalent bonds between like atoms, where their signs can mislead. Löwdin's are on another scale, and are too positive by the electrons that their orbitals miss, as their mean shows. Atoms' moments are Hirshfeld's. A slab's gap and edges are those of the whole thin slab at its k-points, surface states and underside included, so they aren't the material's own. Those points omit Γ, so they can overstate even the slab's gap, and serve only to compare states. Where a molecule has no bound empty level, its LUMO is a state of its box. The dipole is the whole cell's, and is positive where its positive end is on top.", "in_order": [{"state": "the surface before the step", "is": "a minimum", "energy_eV": 0.0, "lengths_Å": {"H145–H146": 3.94, "Si11–H145": 1.49, "Sn15–H146": 1.71}, "stiff_vibrations_per_cm": [1876, 2167], "bonded_neighbours_Å": {"Si11": "H145 1.49, Si23 2.34, Si27 2.34, Si12 2.39", "Sn15": "H146 1.71, Si27 2.57, Si31 2.57, Si16 2.63", "H145": "Si11 1.49", "H146": "Sn15 1.71"}, "loewdin_charges_e": {"Si11": 0.18, "Sn15": 0.3, "H145": -0.04, "H146": -0.06, "mean of all atoms": 0.04}, "moments_muB": {"cell": 0.0, "Si16": -0.56, "Si12": 0.56}, "gap_eV": {"r²SCAN+rVV10": 0.57, "HSE06-D3(BJ)": 0.93}, "band_edges_from_the_vacuum_eV": {"r²SCAN+rVV10": {"highest_filled": -5.21, "lowest_empty": -4.64}, "HSE06-D3(BJ)": {"highest_filled": -5.36, "lowest_empty": -4.43}}, "dipole_e_Å": -0.21}, {"state": "the path's start", "is": "a minimum", "energy_eV": 0.08, "lengths_Å": {"H145–H146": 3.94, "Si11–H145": 1.49, "Sn15–H146": 1.72}}, {"state": "the saddle", "is": "a saddle", "energy_eV": 1.54, "lengths_Å": {"H145–H146": 0.98, "Si11–H145": 1.82, "Sn15–H146": 2.06}, "angles_deg": {"Si11–H145–H146": 138, "Sn15–H146–H145": 128}, "imaginary_wavenumber_per_cm": 554, "bonded_neighbours_Å": {"Si11": "H145 1.82, Si27 2.32, Si12 2.36, Si23 2.37", "Sn15": "H146 2.06, Si27 2.57, Si31 2.63, Si16 2.69", "H145": "H146 0.98, Si11 1.82", "H146": "H145 0.98, Sn15 2.06"}, "loewdin_charges_e": {"Si11": 0.02, "Sn15": 0.29, "H145": 0.03, "H146": -0.03, "mean of all atoms": 0.04}, "gap_eV": {"r²SCAN+rVV10": 0.61, "HSE06-D3(BJ)": 0.98}, "dipole_e_Å": -0.22}, {"state": "the path's end", "is": "a minimum", "energy_eV": 1.26, "lengths_Å": {"H145–H146": 0.75, "Si11–H145": 3.53, "Sn15–H146": 3.0}, "stiff_vibrations_per_cm": [4333], "bonded_neighbours_Å": {"Si11": "Si12 2.34, Si27 2.36, Si23 2.37", "Sn15": "Si27 2.56, Si31 2.56, Si16 2.63", "H145": "H146 0.75", "H146": "H145 0.75"}, "loewdin_charges_e": {"Si11": -0.14, "Sn15": 0.41, "H145": 0.04, "H146": 0.05, "mean of all atoms": 0.04}, "gap_eV": {"r²SCAN+rVV10": 0.62, "HSE06-D3(BJ)": 1.0}, "dipole_e_Å": -0.22}, {"state": "the surface after the step", "is": "a minimum", "bonded_neighbours_Å": {"Si11": "Si27 2.31, Si23 2.31, Si12 2.34", "Sn15": "Si31 2.68, Si16 2.68, Si27 2.68"}, "loewdin_charges_e": {"Si11": 0.24, "Sn15": 0.04, "mean of all atoms": 0.04}, "gap_eV": {"r²SCAN+rVV10": 0.61, "HSE06-D3(BJ)": 0.98}, "band_edges_from_the_vacuum_eV": {"r²SCAN+rVV10": {"highest_filled": -5.31, "lowest_empty": -4.7}, "HSE06-D3(BJ)": {"highest_filled": -5.47, "lowest_empty": -4.48}}, "dipole_e_Å": -0.27}, {"state": "the leaving gas", "is": "a molecule of H₂", "lengths_Å": {"H145–H146": 0.74}, "stiff_vibrations_per_cm": [4430], "bonded_neighbours_Å": {"H145": "H146 0.74", "H146": "H145 0.74"}, "loewdin_charges_e": {"H145": 0.04, "H146": 0.04, "mean of all atoms": 0.04}, "homo_lumo_gap_eV": {"r²SCAN+rVV10": 10.91, "HSE06-D3(BJ)": 11.48}}]}, "structures": {"about": "Positions in Å of the reacting groups and the atoms that hold them, with the vacuum along +z. The slab is periodic in its plane, so two bonded atoms may be printed a cell apart. The minima and saddles are r²SCAN+rVV10's.", "the path's start": "Si11 8.38 7.65 14.95; Si12 10.73 7.73 14.54; Sn15 8.47 11.55 15.27; Si16 11.14 11.56 15.35; Si23 7.76 5.76 13.73; Si27 7.74 9.57 13.79; Si31 7.79 13.58 13.82; H145 8.04 7.60 16.39; H146 7.71 11.50 16.81", "the saddle": "Si11 8.35 7.78 15.03; Si12 10.66 7.76 14.51; Sn15 8.55 11.40 15.16; Si16 11.22 11.53 15.39; Si23 7.74 5.83 13.83; Si27 7.77 9.51 13.60; Si31 7.77 13.57 13.89; H145 8.10 8.96 16.39; H146 8.09 9.93 16.52", "the path's end": "Si11 8.31 7.63 15.26; Si12 10.54 7.70 14.53; Sn15 8.68 11.53 14.84; Si16 11.25 11.53 15.40; Si23 7.79 5.85 13.79; Si27 7.77 9.39 13.78; Si31 7.76 13.68 13.79; H145 7.56 10.40 17.30; H146 7.55 11.10 17.58"}, "notes_on_the_results": {"doubts": ["A further relaxation, which began with an unpaired electron on each lone dangling bond, lowered the surface before the step by 0.08 eV in r²SCAN+rVV10, and the values use that form. The way to it wasn't calculated, and any other state with two such bonds may be too high by about as much.", "The products apart lie below the path's end, so the surface or the molecule has rearranged, and the desorption energy is no plain binding energy."]}, "run_times": ["relaxations with the learned potential PET-MAD and D3(BJ) (146 atoms): 97 s on 8 vCPUs (AMD EPYC).", "r²SCAN+rVV10 relaxation in our DFT code, with the learned potential PET-MAD choosing the steps, 8 runs (144 to 148 atoms): 73 to 454 s each on 16 vCPUs (AMD EPYC, Intel Xeon).", "r²SCAN+rVV10 single point in our DFT code, with a search for lower electronic states, 11 runs (144 to 146 atoms): 130 to 400 s each on 16 vCPUs (AMD EPYC, Intel Xeon).", "search for the step's paths with the learned potential PET-MAD and D3(BJ) (146 atoms): 1,712 s on 16 vCPUs (AMD EPYC).", "r²SCAN+rVV10 search for saddles and their ends in our DFT code, with the learned potential PET-MAD choosing the steps (146 atoms): 2,505 s on 16 vCPUs (AMD EPYC).", "r²SCAN+rVV10 relaxation of a molecule in our DFT code, with the learned potential PET-MAD choosing the steps (2 atoms): 21 s on 8 vCPUs (Intel Xeon).", "r²SCAN+rVV10 single point of a molecule in our DFT code, with a search for lower electronic states (2 atoms): 39 s on 8 vCPUs (Intel Xeon).", "rev-vdW-DF2 single point of a molecule in our DFT code, with a search for lower electronic states (2 atoms): 23 s on 8 vCPUs (Intel Xeon).", "RPBE single point of a molecule in our DFT code, with a search for lower electronic states (2 atoms): 12 s on 8 vCPUs (Intel Xeon).", "HSE06-D3(BJ) single point of a molecule in our DFT code, with a search for lower electronic states (2 atoms): 16 s on 8 vCPUs (AMD EPYC).", "rev-vdW-DF2 single point in our DFT code, with a search for lower electronic states (146 atoms): 233 s on 16 vCPUs (AMD EPYC).", "RPBE single point in our DFT code, with a search for lower electronic states (146 atoms): 108 s on 16 vCPUs (AMD EPYC).", "HSE06-D3(BJ) single point in our DFT code, with a search for lower electronic states (146 atoms): 1,060 s on 16 vCPUs (Intel Xeon).", "rev-vdW-DF2 single points on 3 structures in our DFT code, with a search for lower electronic states (146 atoms): 255 s on 16 vCPUs (AMD EPYC).", "RPBE single points on 3 structures in our DFT code, with a search for lower electronic states (146 atoms): 209 s on 16 vCPUs (AMD EPYC).", "HSE06-D3(BJ) single points on 3 structures in our DFT code, with a search for lower electronic states (146 atoms): 53 s on one H200.", "r²SCAN+rVV10 force constants by finite differences in our DFT code, 4 runs (144 to 146 atoms): 662 to 1,924 s each on 16 vCPUs (AMD EPYC, Intel Xeon).", "r²SCAN+rVV10 force constants by finite differences in our DFT code (2 atoms): 35 s on 8 vCPUs (AMD EPYC)."]}